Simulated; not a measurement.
{"formula": "Fe", "space_group": "P6_3/mmc", "property": "Bader charges", "method": {"name": "r²SCAN, with Bader's analysis of the density", "program": "our DFT code", "known_error": "In our tests on over 100 crystals, our DFT code's and VASP's mean charges of an element differed by 0.01 e in the median, and by about 0.3 e at most, in perchlorates, where our DFT code's match a calculation with all the electrons."}, "notes": ["A Bader charge is not an oxidation state: in a salt it's usually smaller, and in an alloy it also counts how the atoms share the space.", "Our own script averages the atoms' charges, and gives any maximum of the density on a bond between two like atoms of a non-metal or metalloid to those atoms.", "Electrons between the atoms, as in an electride, count as an atom's unless the density has a maximum there.", "The remaining notes are on the crystal's structure and ground state.", "A crystal with this formula and space group has been made, but this one began from another, predicted structure, and needn't have the same arrangement of atoms.", "r²SCAN can give a metal moments that are too large, or that the real one lacks, and can choose the wrong order."], "caution": "The crystal's structure or ground state is in some doubt; see the notes after the results.", "values": {"mean_charges_e": {"Fe": 0.0}, "mean_basin_volumes_Å3": {"Fe": 12.2}}, "structure": {"cell": {"a": 2.564, "c": 8.562}, "sites": [["Fe", "2a", 0, 0, 0], ["Fe", "2c", "1/3", "2/3", 0.25]], "relaxed_in": "r²SCAN", "starting_structure": "a calculated one from the Alexandria database"}, "ground_state": {"method": "r²SCAN", "program": "our DFT code", "energy_above_hull_meV_per_atom": 131, "magnetic_order": "ferromagnetic"}, "notes_on_the_results": {"notes": ["The remaining notes are on the crystal's structure and ground state.", "Another structure of this formula, a measured one (COD 9006587) in space group Im-3m, lies 131 meV per atom below the crystal."]}, "run_times": {"this_property": ["Our DFT code, r²SCAN single point with Bader charges (4 atoms, 5,408 k-points, spin-polarised): 52 s on 4 vCPUs (AMD EPYC)."]}}